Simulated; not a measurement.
{"formula": "Ba4Cu6F19", "space_group": "I23", "property": "Bader charges", "method": {"name": "r²SCAN+U (U = 3 eV on Cu), with Bader's analysis of the density", "program": "our DFT code", "known_error": "In our tests on over 100 crystals, our DFT code's and VASP's mean charges of an element differed by 0.01 e in the median, and by about 0.3 e at most, in perchlorates, where our DFT code's match a calculation with all the electrons."}, "notes": ["Sites are numbered by element in the order of the structure's list, and are given only where an element's atoms differ by 0.05 e or more.", "A Bader charge is not an oxidation state: in a salt it's usually smaller, and in an alloy it also counts how the atoms share the space.", "Our own script averages the atoms' charges, and gives any maximum of the density on a bond between two like atoms of a non-metal or metalloid to those atoms.", "Electrons between the atoms, as in an electride, count as an atom's unless the density has a maximum there.", "The remaining notes are on the crystal's structure and ground state.", "r²SCAN+U can choose the wrong magnetic order, or give one to a crystal that really has none."], "caution": "The crystal's structure or ground state is in some doubt; see the notes after the results.", "values": {"mean_charges_e": {"Ba": 1.74, "Cu": 1.33, "F": -0.79}, "charges_of_unlike_sites_e": {"F1": -0.86, "F2": -0.81, "F3": -0.77}, "mean_basin_volumes_Å3": {"Ba": 23.4, "Cu": 9.2, "F": 13.8}}, "structure": {"cell": {"a": 9.406}, "sites": [["Ba", "8c", 0.1653, 0.1653, 0.1653], ["Cu", "12e", 0.1621, 0.5, 0], ["F", "2a", 0, 0, 0], ["F", "12d", 0.3394, 0, 0], ["F", "24f", 0.0386, 0.3002, 0.6731]], "relaxed_in": "r²SCAN+U (U = 3 eV on Cu)", "starting_structure": "a calculated one from the Alexandria database"}, "ground_state": {"method": "r²SCAN+U", "program": "our DFT code", "energy_above_hull_meV_per_atom": 25, "magnetic_order": "ferromagnetic"}, "notes_on_the_results": {"notes": ["The remaining notes are on the crystal's structure and ground state.", "The lowest calculated mixture of competing phases rests on the fitted energy of Cu, with which that metal's compounds are usually off by 0.1 eV for each of its atoms, and seldom by over 0.3. Alloys and other metal-rich compounds of Cu are left out in r²SCAN+U, and one of them might lower the mixture.", "The ground state's Fermi level lies about 0.2 eV above a gap of about 2.2 eV, with 1 electron between them for every 29 atoms. A functional without exact exchange, or a high symmetry, can spread out a carrier that the real crystal traps.", "The crystal comes out as a metal with its U, which suits insulators: a U favours moments, and an order of charges or orbitals that would open a gap can be missed."]}, "run_times": {"this_property": ["Our DFT code, r²SCAN+U single point with Bader charges (29 atoms, 256 k-points, spin-polarised): 2.1 min on 16 vCPUs (Intel Xeon)."]}}